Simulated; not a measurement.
{"formula": "Zr3NiGe3", "space_group": "C2/m", "property": "electric field gradients and quadrupole couplings", "method": {"name": "r²SCAN", "program": "our DFT code", "known_error": "In our tests on 74 crystals, 83 quadrupole couplings of various elements lay typically 10% from the measured ones, and within 25% four times in five, though small ones can be far off."}, "notes": ["The gradients are for atoms at rest. Vzz is the tensor's principal value of largest size. A coupling is the size of eQVzz/h, for the isotope's tabulated quadrupole moment Q (Stone, IAEA, INDC(NDS)-0833, 2021). A site's number counts its element's sites in the structure's order.", "The gradient at Ni is less sure than the known error says. In our repeats of gradients over 0.3 × 10²¹ V/m² that passed our other checks, our DFT code's and VASP's sizes differed by over a quarter at 17 of 48 sites of Ni and 12 of 44 of Ir, against 4% of all others."], "caution": "Some of these results are doubtful; see the notes after them.", "values": {"sites": {"Zr1": {"Vzz_1e21_V_per_m2": -2.26, "asymmetry": 0.03, "isotope": "91Zr", "quadrupole_coupling_size_MHz": 9.61, "highest_NQR_line_MHz": 2.88}, "Zr2": {"Vzz_1e21_V_per_m2": 2.44, "asymmetry": 0.21, "isotope": "91Zr", "quadrupole_coupling_size_MHz": 10.4, "highest_NQR_line_MHz": 3.09}, "Zr3": {"Vzz_1e21_V_per_m2": 1.97, "asymmetry": 0.95, "isotope": "91Zr", "quadrupole_coupling_size_MHz": 8.39, "highest_NQR_line_MHz": 2.24}, "Ni": {"Vzz_1e21_V_per_m2": -1.82, "asymmetry": 0.81, "isotope": "61Ni", "quadrupole_coupling_size_MHz": 7.14, "highest_NQR_line_MHz": 3.94}, "Ge1": {"Vzz_1e21_V_per_m2": 11.5, "asymmetry": 0.2, "Vzz_axis": "along a", "isotope": "73Ge", "quadrupole_coupling_size_MHz": 54.7, "highest_NQR_line_MHz": 9.08}, "Ge2": {"Vzz_1e21_V_per_m2": -6.66, "asymmetry": 0.31, "Vzz_axis": "along b", "isotope": "73Ge", "quadrupole_coupling_size_MHz": 31.6, "highest_NQR_line_MHz": 5.22}, "Ge3": {"Vzz_1e21_V_per_m2": 8.63, "asymmetry": 0.09, "Vzz_axis": "towards a neighbouring Ge", "isotope": "73Ge", "quadrupole_coupling_size_MHz": 40.9, "highest_NQR_line_MHz": 6.82}}}, "structure": {"cell": {"a": 9.988, "b": 3.919, "c": 13.244, "beta": 109.87}, "sites": [["Zr", "4i", 0.0212, 0, 0.3799], ["Zr", "4i", 0.1027, 0, 0.9198], ["Zr", "4i", 0.243, 0, 0.229], ["Ni", "4i", 0.2635, 0, 0.6093], ["Ge", "4i", 0.3566, 0, 0.458], ["Ge", "4i", 0.3769, 0, 0.9245], ["Ge", "4i", 0.4749, 0, 0.7639]], "relaxed_in": "r²SCAN", "starting_structure": "a calculated one from the Alexandria database"}, "ground_state": {"method": "r²SCAN", "program": "our DFT code", "energy_above_hull_meV_per_atom": 10, "magnetic_order": "none"}, "notes_on_the_results": {"notes": ["By Löwdin's projections, Ge1's p orbital along the axis of Vzz holds 0.93 electrons, and the two across it 1.13 each on average; Ge2's p orbital along the axis of Vzz holds 1.12 electrons, and the two across it 0.97 each on average; Ge3's p orbital along the axis of Vzz holds 0.93 electrons, and the two across it 1.11 each on average. These counts move charge from anions to cations, so they compare only between sites with like neighbours, and to about 0.03 electron. In our tests an imbalance of under 0.2 electron followed the gradient poorly.", "At Zr1, Zr2, Zr3 and Ni, a coarser mesh of k-points may change the gradient by up to a quarter, or by 0.04 × 10²¹ V/m² where it is small.", "Where the asymmetry is near 1, Vzz's sign and axis say little."]}, "run_times": {"this_property": ["Our DFT code, r²SCAN single point with electric field gradients, 2 runs (14 atoms): 18 s (441 k-points) and 38 s (864 k-points) on 16 vCPUs (AMD EPYC).", "Our DFT code, r²SCAN single point (14 atoms, 441 k-points): 31 s on 16 vCPUs (AMD EPYC).", "Together these used 23 vCPU-minutes."]}}